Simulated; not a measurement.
{"formula": "MgF2", "space_group": "P4_2/mnm", "property": "the electronic and static permittivities, Born charges and optical vibrations at Γ", "method": {"name": "the dielectric response, starting from the crystal as relaxed in PBE+D3", "program": "our DFT code", "run_in": "PBE+D3", "as_run": ["Our DFT code calculated the response to a field and the vibrations at Γ by perturbation theory in PBE+D3, for the relaxed crystal."], "by_quantity": ["birefringence: PBE+D3, of the electrons alone, at long wavelengths; in size", "refractive index: PBE+D3, of the electrons alone, at long wavelengths"], "in_general": "Perturbation theory gives the electronic permittivity and, except in most magnets, the Born charges. Where it can't take the ground state's functional, another stands in. Harmonic vibrations give the ions' part. Against measurements, r²SCAN's electronic permittivity was typically 5% off (HSE06's 2%), at worst 31% high or 66% low, and the top frequency 3%. Across 120 crystals, r²SCAN's static permittivity was typically 4% off below 20, and 21% above. Our DFT code gives the electrons' response and force constants. A repeat uses VASP. Our own scripts take slopes where runs give only forces or Berry phases, impose symmetry and sum rules, find the modes, and apply Gonze and Lee's formulas."}, "notes": ["Our DFT code calculated the response to a field and the vibrations at Γ by perturbation theory in PBE+D3, for the relaxed crystal."], "values": {"electronic_permittivity": 2.01, "static_permittivity": 5.5, "refractive_index": 1.419, "birefringence": 0.014, "lowest_optical_vibration_at_Γ_in_cm⁻¹": 82, "highest_vibration_at_Γ_without_the_longitudinal_shift_in_cm⁻¹": 504, "highest_vibration_at_Γ_with_the_longitudinal_shift_in_cm⁻¹": 601}, "structure": {"cell": {"a": 4.658, "c": 3.076}, "sites": [["Mg", "2a", 0, 0, 0], ["F", "4f", 0.3031, 0.3031, 0]], "relaxed_in": "PBE+D3", "starting_structure": "a measured one from the Crystallography Open Database"}, "notes_on_the_results": {"notes": ["Electronic permittivity ε∞, with the ions held: 2.00 in the plane of a and b and 2.04 along c, with a mean of 2.01. Well below the gap and above the vibrations, the mean gives a refractive index of 1.419, and the birefringence is 0.014, with the higher index for a field along c.", "Born charges in e, as means over directions: Mg +2.02, F −1.01 (principal values −1.21, −1.04 and −0.78).", "Static permittivity, with the ions free and the cell held: 5.76 in the plane of a and b and 4.94 along c, with a mean of 5.48. Of the 3.47 that the ions add to the mean, 1.54 comes from the vibration at 236 cm⁻¹ (kinetic energy 70% F and 30% Mg), 0.97 from that at 386 cm⁻¹ (61% Mg and 39% F) and 0.81 from that at 440 cm⁻¹ (65% F and 35% Mg). The polar vibrations' mean frequency, weighted by what each adds and taken over inverse squares, is 297 cm⁻¹.", "Optical vibrations at Γ, without the longitudinal shift, in cm⁻¹: 82, 200, 236* (×2), 283 (×2), 293, 386*, 395, 401* (×2), 411, 440* (×2), 504. Those marked * are infrared-active. The lowest one's kinetic energy is 100% F, and the highest one's 100% F. With the field that a long polar wave brings, the highest frequency in any direction is 601 cm⁻¹, and that vibration's kinetic energy is 53% Mg and 47% F."]}, "run_times": {"this_calculation": ["Our DFT code, PBE+D3 DFPT Γ-point phonons, permittivity and Born charges with their ground state (6 atoms, 128 k-points): 54 s on 4 vCPUs (Intel Xeon)."]}}